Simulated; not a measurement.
{"subject": "Diffusion of one Co adatom on Mo(110) with Si in a quarter of its top layer", "series": ["Adatoms on Mo(110) with Si in a quarter of its top layer, in which the adatom changes", "Co adatoms on Mo(110), with a solute in a quarter of its top layer, in which the solute changes"], "substrate": "The cell has Mo₆₀Si₄ and one adatom, in 10.89 × 10.89 Å at 109°, and is 22.2 Å high. It was cut from the bcc crystal (a = 3.143 Å in r²SCAN+rVV10), with close-packed rows along x, and its lowest 32 atoms are held. The added element's arrangement is a chosen model, p(2×2), and wasn't compared with others, such as mixed, clustered or misfitted ones. The clean slab was relaxed in each semilocal method, also from one random shake, which found nothing lower by over 0.02 eV. No other reconstruction was tried, whatever the real face does.", "method": {"r²SCAN+rVV10": "Plane-wave PAW in the DFT code, with a cutoff of 510 eV (the middle of a smooth one), 3 × 3 k-points centred on Γ, Gaussian smearing of 0.15 eV extrapolated to zero, and a dipole correction. Spin is collinear, with a free moment. Each site and saddle is converged to 0.03 eV/Å on DFT's own forces, and each saddle's DFT curvature along its path is negative or nearly zero, unless a doubt says otherwise. Forces had an SCF tolerance of 1e-6 eV an atom, which is looser than the default. Each energy had the default, and the program's search for lower electronic states.", "PBEsol": "Converged in the same way at its own lattice constant (-0.4%), with a cutoff of 420 eV. Its points began at r²SCAN+rVV10's, and it had no search of its own for other sites or paths.", "RPBE": "Converged in the same way at its own lattice constant (+1.0%), with a cutoff of 420 eV. Its points began at r²SCAN+rVV10's, and it had no search of its own for other sites or paths.", "search": "The learned potential PET-OMat-S v1.0.0, corrected to this case's 29 r²SCAN+rVV10 points, proposed the structures. From 14 unlike places it found 2 sites and traced 5 paths between sites, and 5 exchanges with one surface atom, of which DFT followed the lowest if it came within about 0.6 eV of the hops. Every energy here is DFT's, but which sites a saddle joins, and the stability of each point in other directions, rest on that corrected potential.", "left_out": "The energies have no zero-point or thermal part, and no spin–orbit coupling. The cell is neutral, and the surface has no defects but those named."}, "known_errors": ["No measurement on a strained, capped, alloyed or partly covered metal was compared. Against 87 measured barriers on flat faces, mostly of metals, r²SCAN+rVV10's median error is 26% (0.08 eV), more often too high than too low, which misses our mark of 20%. Between cases that share an adatom or a substrate and differ by over 0.1 eV, it has the right order in 169 of 186 pairs, with a mean error of 47% of the mean difference. The measurements have errors too, and those of different laboratories sometimes differ severalfold. On the 67 that all three have, the median errors are 25% in r²SCAN+rVV10, 26% in PBEsol and 19% in RPBE.", "Against 26 measured adsorption energies of metal atoms, nearly all on metals, r²SCAN+rVV10's median error is 26% (0.53 eV; always guessing the measured median gives 15%), and it binds too strongly in 21. That misses our mark of 10%.", "A harder search from other starts, begun on another potential, was made for 24 random cases of this sort. It changed none of 31 barriers by over 0.03 eV, and 2 more had a value in only one of the searches. Rearranged structures are only met by chance, and it met one over 0.1 eV below the usual search's lowest in 1 of those cases. In one its lowest site was 1.6 eV (20%) higher.", "In 15 random cases on flat metals, two more layers with a finer k-mesh and more vacuum changed barriers by a mean of 0.01 eV (2% of their mean size) and at most 0.03 eV, and adsorption energies by a mean of 0.04 eV (1% or less of their mean size) and at most 0.14 eV. In 1 case the larger cell gave no barrier. In one more the two cells' lowest sites were unlike structures, 2.8 eV apart.", "In 11 random cases on flat metals, a wider cell changed barriers by a mean of 0.01 eV (3% of their mean size) and at most 0.07 eV, and adsorption energies by a mean of 0.04 eV (1% of their mean size) and at most 0.11 eV. In one more the two cells' lowest sites were unlike structures, 1.1 eV apart."], "meanings": "An adsorption energy is from the clean slab and the free atom, and is negative where the atom binds. A barrier for hopping is the highest saddle on the lowest route that was found from the adatom's lowest site to a copy of it, less that site's energy. A structure counts as rearranged, and not as a site, if an atom of the slab has left its place, or if the adatom lies over 2 Å below where it would touch the slab from above (by covalent radii). In an exchange the adatom takes a surface atom's place, and that atom becomes the adatom. Its barrier also counts from the lowest site.", "energies_eV": {"barrier for hopping, in the easiest direction": {"r²SCAN+rVV10": 0.684, "PBEsol": 0.787, "RPBE": 0.669}, "barrier for exchange with a surface atom": {"r²SCAN+rVV10": 0.755, "PBEsol": 0.647, "RPBE": 0.642}, "adsorption energy": {"r²SCAN+rVV10": -4.111, "PBEsol": -5.098, "RPBE": -3.796}}, "agreement_between_methods": ["The barrier for hopping spans 0.118 eV among these 3 methods, or 17% of their mean size.", "The adsorption energy spans 1.302 eV among these 3 methods, or 30% of their mean size.", "Of the easiest hop and exchange, the easiest hop is lower in r²SCAN+rVV10, while exchange is lower in PBEsol and RPBE.", "They agree on the sign of each energy that more than one of them gives."], "rates_per_second": {"about": "At 25, 100, 250 and 400 °C, for crossing one copy of that saddle from the site that its barrier counts from, by transition-state theory with no tunnelling or recrossing. Every method takes r²SCAN+rVV10's prefactors, which treat the adatom alone, on a held slab, as a quantum harmonic oscillator. The prefactors haven't been checked against measurements, and an error of 0.1 eV in a barrier changes a rate 49-fold at 25 °C and 5.6-fold at 400 °C.", "hopping, in the easiest direction": {"prefactor": "5.2e12, 5.2e12, 5.1e12, 5.1e12 (from vibrations of 3.3, 4.8 and 5.4 THz at the site, and 3.3 and 5.1 THz across the saddle)", "r²SCAN+rVV10": "1.4e1, 3.0e3, 1.3e6, 3.9e7", "PBEsol": "2.6e-1, 1.2e2, 1.3e5, 6.5e6", "RPBE": "2.6e1, 4.8e3, 1.8e6, 5.0e7", "fastest_over_slowest": "99, 39, 14, 7.6"}, "exchange with a surface atom": {"prefactor": "5.2e12, 5.2e12, 5.1e12, 5.1e12 (assumed to be that for hopping in the easiest direction, so these rates may be tenfold off or more)", "r²SCAN+rVV10": "9.0e-1, 3.3e2, 2.7e5, 1.1e7", "PBEsol": "6.0e1, 9.4e3, 3.0e6, 7.3e7", "RPBE": "7.3e1, 1.1e4, 3.3e6, 8.0e7", "fastest_over_slowest": "81, 34, 12, 7"}}, "routes_in_r²SCAN+rVV10": {"barrier for hopping, in the easiest direction": "Routes of this height span the whole plane. On the corrected potential one of them has 2 moves, of 3.2 and 2.3 Å, and advances by (-5.4, 0.0) Å.", "barrier for exchange with a surface atom": "On the corrected potential the Si atom that is pushed out ends 2.7 Å from where the adatom was."}, "sites_and_saddles_in_r²SCAN+rVV10": {"lowest site": {"place": "a long bridge (the lattice's own site)", "nearest_neighbours_A": "1 Si at 2.24, 1 Mo at 2.43, 2 Mo at 2.58", "height_over_the_clean_slab's_outermost_atom_A": 1.39, "most_displaced_atom_of_the_slab": "Si, by 0.31 Å", "adatom's_Bader_charge_e": -0.39, "adatom's_Hirshfeld_moment_muB": 1.78, "cell's_moment_muB": 1.74, "change_in_the_work_function_eV": -0.04, "atoms_around_the_adatom_A": "Co 0.00 0.00 0.00; Si -0.98 -1.39 -1.45; Mo 1.15 1.62 -1.41; Mo -1.65 1.41 -1.39; Mo 1.88 -1.09 -1.39; Mo 0.11 0.16 -3.54; Mo -3.60 -1.15 -1.43; Mo 0.12 -3.77 -1.43"}, "saddle of the hop": {"energy_over_the_lowest_site_eV": 0.684, "place": "a short bridge", "nearest_neighbours_A": "1 Mo at 2.43, 1 Mo at 2.45", "height_over_the_clean_slab's_outermost_atom_A": 1.93, "most_displaced_atom_of_the_slab": "Mo, by 0.09 Å", "adatom's_Bader_charge_e": -0.09, "adatom's_Hirshfeld_moment_muB": 2.05, "cell's_moment_muB": 1.9, "change_in_the_work_function_eV": -0.27, "adatom's_rough_share_of_the_motion_along_the_path": 0.95, "atoms_around_the_adatom_A": "Co 0.00 0.00 0.00; Mo -0.65 1.31 -1.94; Mo 0.30 -1.36 -2.01; Si 2.08 1.30 -1.92; Mo -2.41 -1.23 -1.93; Mo 3.00 -1.28 -1.94; Si -3.36 1.31 -1.93"}, "saddle of the exchange": {"energy_over_the_lowest_site_eV": 0.755, "nearest_neighbours_A": "1 Si at 2.18, 2 Mo at 2.47, 1 Mo at 2.50, 1 Mo at 2.92", "height_over_the_clean_slab's_outermost_atom_A": 0.73, "most_displaced_atom_of_the_slab": "Si, by 1.44 Å, with its neighbours 1 Co at 2.18, 1 Mo at 2.42, 2 Mo at 2.50 Å", "adatom's_Bader_charge_e": -0.42, "adatom's_Hirshfeld_moment_muB": 1.52, "cell's_moment_muB": 1.44, "change_in_the_work_function_eV": 0.13, "adatom's_rough_share_of_the_motion_along_the_path": 0.62, "atoms_around_the_adatom_A": "Co 0.00 0.00 0.00; Si 1.26 1.78 0.07; Mo 1.43 -1.86 -0.77; Mo -2.23 0.73 -0.77; Mo -1.37 -1.94 -0.79; Mo -0.34 -0.49 -2.86; Mo 3.41 0.79 -0.74; Mo -0.39 3.48 -0.74; Mo -1.19 2.05 -2.86; Mo 2.33 -0.44 -2.86; Mo 1.48 2.10 -2.83"}, "end of the exchange": {"nearest_neighbours_A": "1 Si at 2.18, 1 Mo at 2.40, 2 Mo at 2.55, 1 Mo at 2.78, 1 Mo at 2.79", "height_over_the_clean_slab's_outermost_atom_A": -0.15, "most_displaced_atom_of_the_slab": "Si, by 1.77 Å, with its neighbours 1 Co at 2.18, 1 Mo at 2.47, 2 Mo at 2.55 Å", "place": "in the place of the atom that it pushed out", "adatom's_Bader_charge_e": -0.59, "adatom's_Hirshfeld_moment_muB": 1.29, "cell's_moment_muB": 1.33, "change_in_the_work_function_eV": 0.08, "atoms_around_the_adatom_A": "Co 0.00 0.00 0.00; Si 0.99 1.40 1.35; Mo -0.70 -0.99 -2.07; Mo 1.14 -2.28 0.11; Mo -2.53 0.31 0.11; Mo 1.16 1.64 -1.93; Mo -1.61 -2.27 0.06; Mo -1.52 1.57 -1.97; Mo 1.99 -0.91 -1.98; Mo 2.98 0.36 0.15; Mo -0.65 2.93 0.15; Mo 2.23 3.16 0.14; Mo -3.44 -0.91 -1.99; Mo 0.29 -3.55 -1.99"}, "other site 1": {"energy_over_the_lowest_site_eV": 0.199, "place": "0.3 Å from a threefold site", "nearest_neighbours_A": "2 Mo at 2.34", "height_over_the_clean_slab's_outermost_atom_A": 1.56, "most_displaced_atom_of_the_slab": "Mo, by 0.10 Å", "adatom's_Bader_charge_e": -0.27, "adatom's_Hirshfeld_moment_muB": 1.71, "cell's_moment_muB": 1.72, "change_in_the_work_function_eV": -0.09, "atoms_around_the_adatom_A": "Co 0.00 0.00 0.00; Mo -1.32 -1.11 -1.57; Mo 0.61 1.62 -1.57; Si 1.49 -1.05 -1.53; Mo -2.16 1.52 -1.59; Mo -0.31 0.22 -3.70; Mo -0.37 -3.62 -1.62; Mo 3.29 1.56 -1.62"}}, "clean_surface": {"work_function_eV": {"r²SCAN+rVV10": 4.55, "PBEsol": 4.55, "RPBE": 4.28}, "top_layer's_d_band_centre_from_the_Fermi_level_eV": {"r²SCAN+rVV10": {"Mo": -0.2}}}, "free_atom": {"moment_muB": {"r²SCAN+rVV10": 3.0, "PBEsol": 3.0, "RPBE": 3.0}}, "notes_on_the_results": {"doubts": ["The methods give the adatom unlike spins at its lowest site, with 1.8 μB in r²SCAN+rVV10, 0.7 μB in PBEsol and 1.1 μB in RPBE."]}, "run_times": ["r²SCAN+rVV10 relaxation of a bulk metal in the DFT code (1 atoms): 9 s on 8 vCPUs (AMD EPYC).", "r²SCAN+rVV10 relaxation of a clean slab (64 atoms): 413 s on 16 vCPUs (AMD EPYC).", "search for sites and paths on the learned potential PET-OMat-S v1.0.0 (65 atoms): 337 s on 8 vCPUs (AMD EPYC).", "r²SCAN+rVV10 single points that steer the search in the DFT code, 6 runs (65 atoms): 171 to 694 s each on 16 vCPUs (AMD EPYC, AMD EPYC 9755, Intel Xeon).", "search for sites and paths on the learned potential PET-OMat-S v1.0.0, corrected to the DFT points so far, 2 runs (65 atoms): 368 to 370 s each on 8 vCPUs (AMD EPYC).", "r²SCAN+rVV10 points that settle a minimum, and its search for lower states, in the DFT code, 3 runs (65 atoms): 396 to 951 s each on 16 vCPUs (AMD EPYC, Intel Xeon 6975P-C).", "r²SCAN+rVV10 points that settle a saddle, and its search for lower states, in the DFT code, 2 runs (65 atoms): 1,580 to 1,627 s each on 16 vCPUs (AMD EPYC, Intel Xeon 6975P-C).", "r²SCAN+rVV10 single point of a clean slab, with the search for lower states, in the DFT code (64 atoms): 1,254 s on 16 vCPUs (AMD EPYC 9755).", "r²SCAN+rVV10 states of a free atom in the DFT code (1 atoms): 152 s on 8 vCPUs (AMD EPYC).", "r²SCAN+rVV10 single points for the adatom's vibrations in the DFT code, 2 runs (65 atoms): 2,057 to 3,349 s each on 16 vCPUs (Intel Xeon).", "PBEsol relaxation of a bulk metal in the DFT code (1 atoms): 7 s on 8 vCPUs (AMD EPYC).", "PBEsol relaxation of a clean slab, 2 runs (64 atoms): 28 to 189 s each on 16 vCPUs (AMD EPYC).", "PBEsol single point of a clean slab, with the search for lower states, in the DFT code (64 atoms): 167 s on 16 vCPUs (AMD EPYC).", "PBEsol states of a free atom in the DFT code (1 atoms): 26 s on 8 vCPUs (AMD EPYC).", "PBEsol points that settle a minimum, and its search for lower states, in the DFT code, 2 runs (65 atoms): 479 to 689 s each on 16 vCPUs (Intel Xeon, Intel Xeon 6975P-C).", "PBEsol points that settle a saddle, and its search for lower states, in the DFT code, 2 runs (65 atoms): 615 to 736 s each on 16 vCPUs (AMD EPYC, AMD EPYC 9755).", "RPBE relaxation of a bulk metal in the DFT code (1 atoms): 7 s on 8 vCPUs (AMD EPYC).", "RPBE relaxation of a clean slab, 2 runs (64 atoms): 25 to 212 s each on 16 vCPUs (AMD EPYC).", "RPBE single point of a clean slab, with the search for lower states, in the DFT code (64 atoms): 278 s on 16 vCPUs (AMD EPYC).", "RPBE states of a free atom in the DFT code (1 atoms): 30 s on 8 vCPUs (AMD EPYC).", "RPBE points that settle a minimum, and its search for lower states, in the DFT code, 2 runs (65 atoms): 281 to 361 s each on 16 vCPUs (Intel Xeon, Intel Xeon 6975P-C).", "RPBE points that settle a saddle, and its search for lower states, in the DFT code, 2 runs (65 atoms): 556 to 818 s each on 16 vCPUs (Intel Xeon, Intel Xeon 6975P-C)."]}